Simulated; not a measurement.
{"formula": "CdCr2S4", "space_group": "Fd-3m", "property": "sound speeds, the Debye temperature, and rough estimates of the thermal conductivity", "method": {"name": "Christoffel's equation for sound, starting from the crystal as relaxed in optB88-vdW", "program": "VASP 6.6.1", "run_in": "optB88-vdW", "by_quantity": ["Debye temperature, longitudinal speed of sound, transverse speed of sound: optB88-vdW, from the elastic constants"], "in_general": "The elastic constants, from strained cells in the ground state's own method, give the speeds and the Debye temperature. Cahill's model gives the conductivity of a glass, and Slack's formula a rough one for the crystal, with no scattering calculated and the anharmonicity guessed from Poisson's ratio. In our test on 51 measured crystals, with r²SCAN's elastic constants, Slack's was typically off by a factor of 2.6, either way. The ground state's own program gives the stresses. Our own scripts fit the elastic constants to them, and apply the published formulas."}, "values": {"longitudinal_sound_speed_of_a_polycrystal_in_km/s": 5.49, "shear_sound_speed_of_a_polycrystal_in_km/s": 2.71, "Debye_mean_of_the_sound_speeds_in_km/s": 3.02, "highest_sound_speed_in_any_direction_in_km/s": 5.78, "lowest_sound_speed_in_any_direction_in_km/s": 2.18, "acoustic_impedance_of_a_polycrystal_in_MRayl": 23.0, "Debye_temperature_from_the_elastic_constants_in_K": 334, "least_lattice_thermal_conductivity_at_300_K_by_Cahill's_model_in_W/(m_K)": 0.76, "lattice_thermal_conductivity_at_300_K_by_Slack's_formula_in_W/(m_K)": 2.0}, "structure": {"origin_choice": 2, "cell": {"a": 10.3}, "sites": [["Cd", "8a", 0.125, 0.125, 0.125], ["Cr", "16d", 0.5, 0.5, 0.5], ["S", "32e", 0.2656, 0.2656, 0.2656]], "relaxed_in": "optB88-vdW", "starting_structure": "a measured one from the Crystallography Open Database"}, "notes_on_the_results": {"notes": ["Sound, from the elastic constants by VASP's optB88-vdW: in a polycrystal 5.49 km/s lengthwise and 2.71 in shear, from a bulk modulus of 85.1 GPa, a shear modulus of 30.7 GPa and a density of 4.19 g/cm³. Its acoustic impedance is 23.0 MRayl.", "The three waves' speeds in km/s are 5.16, 3.13 and 3.13 along a. Over all directions they range from 2.18 to 5.78.", "Debye temperature: 334 K, from a mean speed of 3.02 km/s, which is over the single crystal's directions and weights the slowest waves most.", "Cahill's model gives 0.76 W/(m K) at 300 K for the conductivity that its lattice would have as a glass, which is roughly the least that it could have.", "Slack's formula gives 2 W/(m K) at 300 K, for 14 atoms in the primitive cell and a Grüneisen parameter of 2.04, which is only guessed from Poisson's ratio, 0.34. No scattering of phonons was calculated."]}, "run_times": {"this_calculation": ["The learned potential PET-OMat, finite-difference Hessian to precondition DFT's relaxation, 3 runs (14 atoms): 12 to 13 s each on 4 vCPUs (AMD EPYC), summing to 38 s.", "VASP, optB88-vdW relaxation in a fixed cell for the elastic constants, 3 runs (14 atoms, 6×6×6 k-mesh, spin-polarised): from 4.8 min (2 steps) to 19 min (3 steps) on 16 vCPUs (AMD EPYC), summing to 38 min.", "Together these used 10 vCPU-hours."]}}